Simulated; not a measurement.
{"formula": "K2MnP2S6", "space_group": "P2_1/c", "property": "surface energy and band edges", "of": {"face": "(0 1 0)", "termination": "K, with S at 0.20 Å beneath it as cut"}, "method": {"name": "r²SCAN+rVV10 on a slab, with HSE06 for the band edges that are marked so", "program": "dft", "known_error": "Magnets with a gap are untested, and on ten faces of other crystals ionisation energies were on average 0.8 eV too low in r²SCAN and 0.4 eV off in HSE06, and up to 1.7 and 1.1 too low."}, "notes": ["The slab was started in the crystal's magnetic order, and no other was tried at the face.", "The moments are sizes, for each element's outermost atoms, however deep those lie. Each is within a sphere whose radius is about 0.4 of its atom's shortest bond, so a change in that bond at the face changes the value by that alone.", "The cut breaks 18.2 K–S (3.26 to 3.83 Å) bonds per nm², for the two new faces together.", "The slab's atoms weren't shaken in DFT, so any distortion that orders the orbitals at the face may have been missed. In our tests with a U on six faces whose ions have a choice of orbitals, shaking lowered two surface energies, by 12 and 23%.", "The slab is bare and stoichiometric. A learned potential (PET-OMat) chose its cut and starting positions, from which r²SCAN+rVV10 relaxed it, with its middle held. A reconstruction may have been missed.", "The remaining notes are on the crystal's structure and ground state.", "Without a U, the gap in r²SCAN+rVV10 of a compound with moments on an open d shell can be several times too narrow.", "r²SCAN+rVV10 can choose the wrong magnetic order, or give one to a crystal that really has none."], "structure": {"cell": {"a": 6.158, "b": 12.076, "c": 8.488, "beta": 122.85}, "sites": [["K", "4e", 0.309, 0.1869, 0.5302], ["Mn", "2a", 0, 0, 0], ["P", "4e", 0.3476, 0.5364, 0.3634], ["S", "4e", 0.0645, 0.0791, 0.7427], ["S", "4e", 0.2145, 0.6701, 0.4305], ["S", "4e", 0.459, 0.0656, 0.263]], "relaxed_in": "r²SCAN+rVV10", "starting_structure": "a calculated one from the Materials Project", "slab": {"atoms": 88, "thickness_A": 24.2, "surface_cell": {"a": 8.49, "b": 10.5, "gamma": 99.9}}}, "values": {"surface_energy_J_per_m2": 0.25, "ionisation_energy_eV": 4.48, "electron_affinity_eV": 2.25, "ionisation_energy_hse06_eV": 5.12, "electron_affinity_hse06_eV": 1.69, "gap_at_face_eV": 2.23, "tensile_surface_stress_averaged_over_directions_N_per_m": -0.2, "outer_atoms_move_out_from_slab_middle_A": {"K": -0.41}, "moment_within_spheres_of_topmost_atoms_μB": {"Mn": 4.37}, "their_moment_within_spheres_in_the_crystal_μB": {"Mn": 4.38}}, "ground_state": {"method": "r²SCAN+rVV10", "program": "dft", "energy_above_hull_meV_per_atom": 0, "magnetic_order": "antiferromagnetic"}, "run_times": {"this_property": ["The learned potential PET-OMat, first guess at the structure, which DFT may not use (44 atoms): 11 s on 4 vCPUs (AMD EPYC).", "The learned potential PET-OMat, screening and relaxations of candidate slabs, 4 runs: from 2.1 min (at most 96 atoms, 1 face) to 17 min (at most 200 atoms, 7 faces) on 16 vCPUs (AMD EPYC), summing to 30 min.", "r²SCAN+rVV10 relaxation in a fixed cell, 6 runs (4 k-points, spin-polarised, cell with vacuum): from 60 s (44 atoms, 7 steps) to 4.8 min (132 atoms, 6 steps) on 16 vCPUs (AMD EPYC), summing to 17 min.", "r²SCAN+rVV10 single point, 12 runs (spin-polarised): from 19 s (44 atoms, 12 k-points) to 5.1 min (132 atoms, 4 k-points, cell with vacuum) on 16 vCPUs, summing to 13 min.", "r²SCAN+rVV10 single point with band energies, 4 runs (spin-polarised): from 15 s (44 atoms, 8 k-points, bands at 1 k-point) to 7.3 min (132 atoms, 4 k-points, bands at 12 k-points, cell with vacuum) on 16 vCPUs (AMD EPYC), summing to 18 min.", "HSE06 single point with band energies (44 atoms, 6 k-points, bands at 2 k-points, spin-polarised): 46 s on 32 vCPUs (AMD EPYC).", "HSE06 single point, 3 runs (spin-polarised, cell with vacuum): from 2.0 min (44 atoms, 4 k-points) to 2.4 min (88 atoms, 1 k-point) on 16 vCPUs (AMD EPYC), summing to 6.7 min.", "Together these used 23 vCPU-hours.", "These runs were for 3 cuts of its faces together."]}}